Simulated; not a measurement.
{"step": "cyclo[CCHCH2CH2CHCHCH2CH]* → cyclo[CCH2CH2CHCCHCH2CH]* + H*", "face": "Pt(111)", "about": "Part of a network of reactions for the thermal atomic layer deposition of Pt on itself. The slab was cut from the crystal at rev-vdW-DF2's lattice (a = 3.954 Å), and is 6.8 Å thick, with its lowest 50% of atoms held. In rev-vdW-DF2's tests of this slab with Cl, CO and an adatom, a finer k-mesh than the energies' moved an energy of adsorption by up to 0.02 eV (1.5%), a wider cell (where the site was the same) by 0.03 eV (1.7%), and more held layers by 0.04 eV (2.7%), where the percentages are of those energies' mean size.", "method": "Plane-wave PAW DFT in our DFT code. rev-vdW-DF2 made the structures and vibrations, from starts that learned potentials proposed, and r²SCAN+rVV10, optB88-vdW and RPBE are single points on those structures. optB88-vdW is close kin to rev-vdW-DF2, so their agreement shows little, and RPBE has no dispersion, so it binds large fragments too weakly. A star marks what is adsorbed. Each fragment is alone in its cell on a clean face, where a film that grows is crowded and rough. Energies are electronic, with no zero-point energy unless they say so. The slab is Pt76, with its lowest 38 atoms held, in a cell of 1.29 nm² by 25 Å, with a dipole correction. Its k-mesh is 2×2 shifted for structures and 3×3 shifted for energies, which are extrapolated from a Gaussian smearing of 0.2 eV. Each energy had a search for lower electronic states. rev-vdW-DF2's also tested for a magnet, and the other methods have spin only where it found one. Wavenumbers are with the slab held still, so by the reduced mass the stretch of a bond to one of its atoms is too low, by up to about half where that atom is much the lighter. Reactants and products are each at their lowest found, and apart, from runs that aren't among those timed here. Atoms count as bonded within 1.22 times the sum of their covalent radii plus 0.1 Å, and hollows of different stacking aren't told apart.", "search": "The learned potential PET-MAD began 18 scans and 40 guesses with the bonds half made, and refined the lowest, which it also tried at 24 other places. Another learned potential climbed from 32 copies of the lowest tops. DFT tried 2 of the lowest paths, and a lower one may exist. Moves between sites and conformers are taken to be faster than the step. One calculator jumped between all these structures, which is the likely cause of any warning on its trajectory's energy.", "known_errors": ["Against 15 barriers of small molecules on Ru, Rh, Ir and NiAl, derived from measurements (three are those of functionals that match molecular beams, one of them RPBE), the mean absolute error was 0.41 eV (46% of the mean size) in rev-vdW-DF2, 0.50 (55%) in r²SCAN+rVV10, 0.35 (39%) in optB88-vdW and 0.16 (18%) in RPBE. On average rev-vdW-DF2 put the 7 from the gas 0.56 eV (77%) too low, the 5 splittings on the surface 0.29 eV (31%) too low and the 3 recombinations 0.28 eV (22%) too high. In rev-vdW-DF2, 29 differences between them of over 0.2 eV (0.87 on average) were 58% off, and 86% had the right sign. So rev-vdW-DF2 missed our pass mark (0.2 eV and 25%, with differences under 50% off and 85% right in sign). RPBE met it. Trends between faces are barely tested. No measured case had a halogen, a precursor or a large ligand, or was on Mo or a silicide.", "A random 162 steps were searched again on PET-MAD alone, about three times as hard and from another seed. In rev-vdW-DF2 its top was over 0.1 eV lower (about 14% of a typical barrier) in 24, and that much higher in 11. Only 10 of the lower ones were converged saddles that lead to the products, and those were at most 0.5 eV lower.", "As a test of the program alone, VASP made r²SCAN+rVV10 single points on the same structures for 1099 steps of smaller fragments without spin. Its barriers differed from our DFT code's by a mean 0.004 eV (0.6% of their mean size), and by at most 0.03."], "outcome": "The top is a saddle that was converged on DFT's forces, with a negative curvature along its mode. DFT relaxations from its two sides gave the structures before and after it. Those could stop at 0.05 eV/Å, so either may be a shelf and no true minimum.", "top_above_the_reactants_eV": {"rev-vdW-DF2": 0.48, "r²SCAN+rVV10": 0.47, "optB88-vdW": 0.62, "RPBE": 0.68, "range": "0.21 eV, 37% of their mean size (0.15 eV without RPBE)"}, "reaction_energy_eV": {"rev-vdW-DF2": -0.28, "r²SCAN+rVV10": -0.33, "optB88-vdW": -0.15, "RPBE": -0.09, "range": "0.24 eV, 113% of their mean size (0.18 eV without RPBE)", "signs": "agree"}, "rates": {"about": "By transition-state theory, at kT/h over the highest in free energy of the top and the two sides, with no tunnelling, diffusion or count of equivalent paths. Where two fragments meet, a constant is per site, and is to be multiplied by both coverages. The adsorbate's atoms vibrate harmonically on a rigid slab, with imaginary modes and those under 50 cm⁻¹ raised to that, which understates the entropy of what is loosely bound.", "°C": [200, 300, 400], "forward": {"rev-vdW-DF2_zero_point_change_to_the_top_eV": -0.18, "rev-vdW-DF2_prefactor_over_the_top_at_300_°C_per_s": "2.4e+12", "log10_rate_constant_per_s": {"rev-vdW-DF2": [9.1, 9.7, 10.2], "r²SCAN+rVV10": [9.2, 9.8, 10.2], "optB88-vdW": [7.6, 8.5, 9.1], "RPBE": [7.0, 8.0, 8.7], "range": [2.2, 1.8, 1.5], "range_without_RPBE": [1.6, 1.3, 1.1]}}, "backward": {"rev-vdW-DF2_zero_point_change_to_the_top_eV": 0.04, "rev-vdW-DF2_prefactor_over_the_top_at_300_°C_per_s": "8.1e+12", "log10_rate_constant_per_s": {"rev-vdW-DF2": [4.4, 5.9, 7.0], "r²SCAN+rVV10": [4.0, 5.6, 6.7], "optB88-vdW": [4.3, 5.9, 6.9], "RPBE": [4.3, 5.8, 6.9], "range": [0.4, 0.3, 0.3], "range_without_RPBE": [0.4, 0.3, 0.3]}}}, "in_rev-vdW-DF2": {"apart": {"cyclo[CCHCH2CH2CHCHCH2CH]*": "C to 2 Pt; C to 1 Pt (×4)", "cyclo[CCH2CH2CHCCHCH2CH]*": "C to 2 Pt (×2); C to 1 Pt (×3)", "H*": "H to 3 Pt"}, "along_the_path": {"before": {"eV_against_the_top_on_the_structures_mesh": -0.21, "parting_C9–H10_Å": 1.14, "bonded": "C to 2 Pt; C to 1 Pt (×4); H to 1 Pt"}, "top": {"eV_against_the_top_on_the_structures_mesh": 0.0, "parting_C9–H10_Å": 1.5, "bonded": "C to 2 Pt (×2); C to 1 Pt (×3); H to 1 Pt"}, "after": {"eV_against_the_top_on_the_structures_mesh": -0.65, "parting_C9–H10_Å": 2.95, "bonded": "C to 2 Pt (×2); C to 1 Pt (×3); H to 2 Pt"}}, "at_the_top": {"bonds_to_the_slab_Å": {"C1–Pt(s)": [2.02, 2.11], "C2–Pt(s)": [2.12], "C7–Pt(s)": [2.11], "C9–Pt(s)": [2.11, 2.21], "H10–Pt(s)": [1.63], "C17–Pt(s)": [2.17]}, "own_bonds_Å": {"C1–C2": 1.49, "C2–C4": 1.53, "C4–C7": 1.53, "C7–C9": 1.5, "C9–C11": 1.54, "C11–C14": 1.54, "C1–C17": 1.49, "C14–C17": 1.53}, "bader_charge_e": 0.04, "bader_charges_e": {"C1": -0.15, "C2": -0.03, "C4": 0.05, "C7": -0.03, "C9": -0.14, "C11": 0.04, "C14": 0.05, "C17": -0.02}, "work_function_eV": {"clean": 5.95, "with_it": 4.67}, "d_band_centre_of_the_bonded_atoms_when_clean_eV": -2.18, "largest_move_of_a_slab_atom_Å": 0.31, "wavenumbers_cm-1": "721i 163 190 209 238 256 305 348 376 405 436 468 516 545 611 639 667 703 758 799 838 845 881 911 940 949 970 985 1000 1067 1095 1140 1153 1168 1186 1204 1249 1268 1299 1312 1314 1387 1398 1420 1975 2842 2858 2891 2911 2938 2939 2945 2974 2976", "structure_Å": "C1 0.00 0.00 1.49; C2 -0.91 1.06 2.01; H3 -0.36 1.84 2.56; C4 -2.18 0.65 2.75; H5 -1.90 0.26 3.76; H6 -2.79 1.55 2.93; C7 -3.04 -0.40 2.05; H8 -3.98 -0.57 2.60; C9 -2.31 -1.66 1.70; H10 -3.45 -2.64 1.73; C11 -1.48 -2.46 2.72; H12 -2.09 -2.60 3.63; H13 -1.33 -3.46 2.28; C14 -0.10 -1.92 3.14; H15 -0.22 -1.23 4.01; H16 0.49 -2.77 3.51; C17 0.72 -1.13 2.12; H18 1.69 -0.83 2.57; Pt(s) 1.16 0.72 0.00; Pt(s) -1.13 -1.06 0.06; Pt(s) -1.42 1.88 0.13; Pt(s) -3.69 0.20 0.13; Pt(s) -3.39 -2.74 0.11; Pt(s) 1.42 -2.09 0.31"}}, "run_times": ["a search for a fragment's poses with the learned potential PET-MAD (94 atoms): 754 s on 16 vCPUs (AMD EPYC).", "a search for a step's saddles with the learned potential PET-MAD (94 atoms): 1,172 s on 16 vCPUs (Intel Xeon).", "rev-vdW-DF2 search for a saddle and its ends in our DFT code, with the learned potential PET-MAD choosing the steps (94 atoms): 1,247 s on 16 vCPUs (AMD EPYC).", "rev-vdW-DF2 relaxation of a slab in our DFT code (76 atoms): 85 s on 16 vCPUs (Intel Xeon).", "rev-vdW-DF2 single point on a slab in our DFT code, with a search for lower electronic states, 3 runs (76 to 94 atoms): 26 to 611 s each on 16 vCPUs (AMD EPYC, Intel Xeon).", "r²SCAN+rVV10 single point on a slab in our DFT code, with a search for lower electronic states, 2 runs (76 to 94 atoms): 201 to 479 s each on 16 vCPUs (AMD EPYC).", "optB88-vdW single point on a slab in our DFT code, with a search for lower electronic states, 2 runs (76 to 94 atoms): 106 to 115 s each on 16 vCPUs (AMD EPYC).", "RPBE single point on a slab in our DFT code, with a search for lower electronic states, 2 runs (76 to 94 atoms): 88 to 166 s each on 16 vCPUs (Intel Xeon).", "searches for saddles and their ends with a learned potential, and not DFT (94 atoms): 10 s on one shared H100.", "rev-vdW-DF2 force constants of an adsorbate by finite differences in our DFT code, 3 runs (94 atoms): 944 to 1,031 s each on 16 vCPUs (AMD EPYC, Intel Xeon)."]}